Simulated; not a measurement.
{"material": "amorphous SiO₂/largely crystalline HfO₂ with an oxide layer of 50% Sn and 50% W, at 10.9×10¹⁴ cations/cm²", "family": "thinner and thicker dipole layers between amorphous silica and largely crystalline hafnia", "design": {"dopant": "W", "codopant": "Sn", "share": 50, "cations": 12}, "added_cations_1e14_per_cm2": {"Sn": 5.44, "W": 5.44}, "method": "Learned potentials made this structure. NEP89 quenched the two films, and PET-MAD relaxed them, and then, with every mass set to 25 u, melted the middle of the stack at 5000 K, held it at 3200 K for 4.5 ps, cooled it to 1400 K in 9 ps and then to 100 K, and relaxed it. r²SCAN at 500 eV (PAW, Γ point, dipole correction) then relaxed it for up to 12 steps, towards 0.12 eV/Å. Atoms tagged 0 stayed where the potentials put them, and those tagged 2 moved as one body. The undoped stacks' and crystalline oxides' values were calculated beforehand in the DFT code, with the same PAW files. A threshold shift is the vacuum step of a blank, which is the same stack with a layer of HfO₂, less this stack's. The blank's layer has as many cations as this one. What HSE06 adds to the blank is taken from a blank with eight. No cell was tested for whether bonds still join the silica to the hafnia.", "check_against_measurements": "At this dose the method failed its check. With La, Al and Y, mean shifts from the blank were 0.37 V off, where predicting no shift gives 0.29, though the three came out in the measured order. From the stack with no layer, which wasn't the check's zero, they were 0.20 V off. The measured values were interpolated or scaled from other doses, and the other elements and quantities are unchecked at this one. No measured shift was compared for Sn. No measured shift was compared for W.", "limits": "There is no silicon channel, gate metal or fixed charge, and the layer was put at the interface by hand. The potentials have no explicit long-range electrostatics. PET-MAD's energies favour large dipoles more than r²SCAN's do, so it probably exaggerates differences between layers. The slab's free faces can set its gap. The melt's height is fixed by an assumed volume for each oxide, which the added thickness mostly repeats.", "note": "This is one small glass. Its step scatters from glass to glass by 0.6 to 1.2 V, depending on the layer, so only the mean of many is a prediction. A state's shares are as the DFT code divides it among the atoms, and another division would give other shares.", "zero_of_the_shifts": "The blank only adds HfO₂ to HfO₂, which should shift nothing, yet its vacuum step lies 0.41 ± 0.05 V from that of the stack with no layer, for an unknown cause. So the zero of these shifts is unsure by about that much, and those from the blank were mostly more negative than the measured ones.", "threshold_shift_of_all_cells_V": {"mean": -0.424, "standard_error": 0.084, "cells": 115, "mean_from_the_stack_with_no_layer": -0.031}, "r2SCAN": {"vacuum_step_hafnia_less_silica_eV": -0.785, "slab_gap_eV": 2.497, "highest_filled_state_shares": {"O": 0.95, "Si": 0.0, "Hf": 0.05, "Sn": 0.0, "W": 0.0}, "lowest_empty_state_shares": {"O": 0.45, "Si": 0.0, "Hf": 0.01, "Sn": 0.19, "W": 0.35}, "threshold_shift_V": -0.272, "largest_force_left_eV_per_angstrom": 0.5, "dopants": {"Sn": {"effective_coordination_number": 4.94, "oxygen_bond_angstrom": 2.017, "share_of_its_oxygens_on_Si": 0.26, "share_of_its_oxygens_on_Hf": 0.04}, "W": {"effective_coordination_number": 4.31, "oxygen_bond_angstrom": 1.814, "share_of_its_oxygens_on_Si": 0.12, "share_of_its_oxygens_on_Hf": 0.19}}, "Si_O_Si_bridges": 44, "oxygens_on_one_Si": 8, "O_O_bonds": 0}, "structure_from_the_learned_potentials": {"cell_angstrom": [10.5, 10.5, 32.0], "elements": "O Si O O Si O O O Si O O O Si Si O O Si O O Si Si Si O O O O O O O Si Si O O Si O Si Si O Si O O O O O O O Si O O Si O Si O Si O Si O O O Si O O O Si O O Si Si O O O O O O Hf O O Hf O Hf O Hf O O Hf O O O O O O Hf O O Hf Hf O O Hf O Hf O O O O O O Hf Hf Hf O Hf O Hf Hf O Hf O O O O Hf O O O Hf Hf O O Hf O O O Hf O O Hf O O O Hf O O O O O O Sn O W W O O O O W O O O O O O O O Sn Sn O O W O O O Sn O O O O O O Sn Sn O O W O W", "tags": "111010011110011110000000011011011100110100001000111110100110100100001011222122221211212122112121111122112111112221121122112212211222121112221221111111111111111111111111111111111111111111", "positions_angstrom": [[0.431, 8.806, 12.446], [9.482, 9.495, 12.194], [5.971, 6.177, 9.25], [5.727, 4.44, 7.482], [4.236, 7.292, 11.859], [9.86, 3.636, 6.082], [4.069, 10.345, 7.821], [7.431, 7.848, 10.528], [9.413, 1.005, 14.422], [6.889, 3.888, 9.868], [9.185, 5.188, 14.67], [3.89, 1.062, 5.478], [5.192, 7.603, 6.266], [6.172, 1.1, 10.972], [1.098, 4.617, 10.178], [3.229, 5.738, 9.222], [1.634, 5.958, 9.414], [2.062, 2.992, 5.831], [9.553, 6.292, 6.24], [6.739, 4.906, 8.639], [4.602, 10.347, 6.275], [10.162, 10.208, 6.708], [0.714, 2.523, 8.018], [4.682, 3.587, 5.394], [3.867, 2.398, 7.737], [8.195, 8.676, 12.795], [2.396, 1.977, 12.38], [0.279, 1.008, 5.911], [8.828, 2.215, 9.065], [8.455, 8.63, 9.535], [3.622, 2.554, 6.117], [1.327, 7.251, 10.372], [6.352, 10.056, 11.375], [6.857, 8.604, 11.868], [6.201, 0.14, 6.443], [4.479, 6.776, 9.11], [1.264, 7.518, 11.969], [0.46, 2.01, 10.498], [4.22, 1.172, 8.763], [3.307, 0.891, 10.138], [7.399, 4.626, 5.506], [4.439, 8.884, 5.568], [8.222, 4.952, 7.953], [5.248, 6.187, 5.472], [5.721, 1.29, 9.403], [1.017, 6.368, 7.948], [5.783, 4.693, 5.889], [9.318, 7.638, 8.576], [8.617, 0.132, 15.49], [0.33, 3.54, 11.125], [3.637, 10.26, 12.824], [3.537, 1.032, 11.792], [9.456, 0.432, 12.895], [8.778, 4.847, 6.406], [5.59, 7.862, 12.576], [7.301, 9.563, 6.946], [8.658, 9.953, 6.167], [0.64, 3.698, 12.76], [2.786, 7.618, 12.53], [10.303, 7.266, 7.332], [7.54, 1.865, 11.3], [10.142, 0.188, 8.262], [4.367, 7.405, 7.637], [8.142, 2.985, 10.314], [7.586, 9.566, 8.548], [0.325, 8.695, 6.678], [10.347, 1.604, 9.029], [0.586, 2.57, 6.403], [9.241, 3.893, 11.071], [6.732, 8.081, 6.543], [9.333, 9.558, 10.564], [4.281, 7.825, 10.328], [8.782, 9.435, 24.592], [5.283, 6.712, 24.791], [1.784, 8.186, 26.177], [1.936, 7.711, 20.988], [3.525, 1.791, 26.6], [0.03, 0.35, 25.07], [5.276, 4.183, 24.594], [0.03, 5.599, 25.077], [1.84, 5.219, 20.973], [5.285, 8.186, 26.181], [3.472, 2.784, 22.682], [8.505, 3.285, 16.821], [7.031, 0.348, 25.078], [3.586, 8.013, 22.844], [7.029, 1.788, 26.606], [7.11, 2.852, 22.661], [0.033, 9.482, 26.544], [1.781, 6.712, 24.789], [2.179, 6.426, 17.335], [8.743, 4.146, 22.48], [1.78, 1.462, 24.785], [10.264, 2.815, 22.232], [8.777, 2.935, 26.182], [1.842, 9.127, 22.479], [3.555, 0.068, 22.904], [7.114, 8.056, 22.541], [6.894, 1.378, 21.317], [3.545, 5.308, 22.95], [1.777, 2.934, 26.178], [7.036, 9.482, 26.554], [0.524, 8.85, 17.341], [3.463, 1.333, 18.873], [3.533, 7.042, 26.6], [4.393, 5.674, 11.956], [8.031, 2.653, 20.082], [5.243, 3.934, 22.458], [0.213, 1.069, 21.095], [3.589, 6.589, 21.374], [0.03, 1.787, 26.602], [3.531, 5.599, 25.075], [8.782, 6.712, 24.79], [3.546, 1.326, 21.178], [1.702, 3.819, 22.406], [8.78, 1.465, 24.788], [0.245, 6.506, 21.142], [1.904, 10.432, 20.978], [3.535, 9.484, 26.552], [0.034, 7.04, 26.605], [1.776, 2.418, 20.863], [8.718, 9.304, 22.451], [5.288, 9.433, 24.596], [5.281, 1.461, 24.792], [6.985, 5.374, 22.889], [8.784, 8.186, 26.178], [7.03, 5.598, 25.079], [0.065, 5.287, 22.938], [10.386, 8.076, 22.391], [3.53, 0.348, 25.075], [7.021, 4.23, 26.555], [1.787, 9.433, 24.591], [0.156, 0.068, 22.896], [5.277, 2.936, 26.18], [6.948, 0.066, 22.985], [8.414, 8.485, 20.336], [5.29, 9.186, 22.453], [8.772, 4.185, 24.597], [7.035, 7.038, 26.606], [1.778, 4.183, 24.595], [6.906, 6.596, 21.073], [0.023, 4.23, 26.551], [3.526, 4.233, 26.552], [5.309, 0.064, 20.975], [5.264, 5.309, 20.985], [8.413, 8.544, 17.442], [4.487, 6.026, 15.316], [4.914, 4.97, 13.688], [7.483, 0.358, 18.131], [7.571, 3.69, 15.189], [2.184, 8.248, 17.137], [5.044, 0.341, 16.785], [6.811, 4.576, 13.689], [4.58, 5.712, 17.977], [10.213, 10.34, 19.364], [0.312, 5.172, 14.045], [6.17, 2.726, 15.472], [8.732, 0.446, 21.289], [8.818, 5.601, 21.04], [0.449, 1.233, 14.848], [5.653, 2.72, 18.068], [10.385, 7.234, 19.246], [1.107, 3.91, 15.292], [3.348, 3.916, 14.248], [4.222, 10.184, 14.766], [7.618, 2.291, 18.231], [5.007, 1.763, 11.892], [5.198, 7.794, 20.903], [9.497, 8.763, 18.845], [3.28, 1.354, 15.463], [6.976, 5.276, 16.294], [3.226, 3.416, 17.056], [7.026, 9.829, 16.445], [6.103, 9.722, 14.659], [7.017, 6.379, 18.973], [2.937, 8.894, 15.599], [1.374, 6.329, 14.893], [8.647, 2.494, 14.28], [5.894, 8.111, 16.969], [1.955, 2.341, 14.256], [2.837, 5.078, 16.006], [3.077, 8.842, 18.457], [0.375, 6.252, 12.524], [6.081, 6.378, 17.444], [5.219, 2.552, 20.936], [4.204, 1.892, 17.392]]}, "structure_after_r2SCAN": {"cell_angstrom": [10.5, 10.5, 32.0], "elements": "O Si O O Si O O O Si O O O Si Si O O Si O O Si Si Si O O O O O O O Si Si O O Si O Si Si O Si O O O O O O O Si O O Si O Si O Si O Si O O O Si O O O Si O O Si Si O O O O O O Hf O O Hf O Hf O Hf O O Hf O O O O O O Hf O O Hf Hf O O Hf O Hf O O O O O O Hf Hf Hf O Hf O Hf Hf O Hf O O O O Hf O O O Hf Hf O O Hf O O O Hf O O Hf O O O Hf O O O O O O Sn O W W O O O O W O O O O O O O O Sn Sn O O W O O O Sn O O O O O O Sn Sn O O W O W", "tags": "111010011110011110000000011011011100110100001000111110100110100100001011222122221211212122112121111122112111112221121122112212211222121112221221111111111111111111111111111111111111111111", "positions_angstrom": [[0.485, 8.8, 12.402], [9.518, 9.451, 12.196], [5.973, 6.178, 9.25], [5.727, 4.44, 7.482], [4.242, 7.276, 11.802], [9.86, 3.636, 6.082], [4.069, 10.345, 7.821], [7.447, 7.836, 10.522], [9.453, 1.07, 14.42], [6.901, 3.89, 9.869], [9.209, 5.227, 14.48], [3.89, 1.062, 5.478], [5.192, 7.603, 6.266], [6.19, 1.073, 10.976], [1.098, 4.626, 10.128], [3.247, 5.72, 9.204], [1.657, 5.96, 9.384], [2.062, 2.992, 5.831], [9.553, 6.292, 6.24], [6.739, 4.906, 8.639], [4.602, 10.347, 6.275], [10.162, 10.208, 6.708], [0.714, 2.523, 8.018], [4.682, 3.587, 5.394], [3.867, 2.398, 7.737], [8.25, 8.602, 12.785], [2.372, 1.837, 12.358], [0.279, 1.008, 5.911], [8.83, 2.213, 9.078], [8.459, 8.632, 9.534], [3.622, 2.554, 6.117], [1.391, 7.298, 10.288], [6.404, 10.038, 11.404], [6.89, 8.57, 11.88], [6.201, 0.14, 6.443], [4.479, 6.776, 9.11], [1.302, 7.523, 11.882], [0.472, 2.018, 10.491], [4.22, 1.172, 8.763], [3.271, 0.918, 10.084], [7.399, 4.626, 5.506], [4.439, 8.884, 5.568], [8.222, 4.952, 7.953], [5.248, 6.187, 5.472], [5.72, 1.253, 9.413], [1.017, 6.368, 7.948], [5.783, 4.693, 5.889], [9.318, 7.638, 8.576], [8.513, 0.421, 15.554], [0.359, 3.557, 11.106], [3.718, 10.12, 12.583], [3.54, 0.985, 11.711], [9.505, 0.347, 12.973], [8.778, 4.847, 6.406], [5.616, 7.777, 12.528], [7.301, 9.563, 6.946], [8.658, 9.953, 6.167], [0.775, 3.74, 12.711], [2.802, 7.56, 12.492], [10.303, 7.266, 7.332], [7.544, 1.863, 11.308], [10.142, 0.188, 8.262], [4.367, 7.405, 7.637], [8.151, 2.989, 10.329], [7.586, 9.566, 8.548], [0.325, 8.695, 6.678], [10.347, 1.604, 9.029], [0.586, 2.57, 6.403], [9.263, 3.885, 11.086], [6.732, 8.081, 6.543], [9.33, 9.563, 10.574], [4.279, 7.857, 10.293], [8.79, 8.736, 23.947], [5.291, 6.014, 24.146], [1.792, 7.488, 25.532], [1.947, 7.063, 20.328], [3.533, 1.092, 25.956], [0.037, -0.349, 24.426], [5.284, 3.484, 23.95], [0.038, 4.9, 24.433], [1.839, 4.575, 20.298], [5.293, 7.487, 25.536], [3.505, 2.114, 22.102], [8.385, 3.429, 16.61], [7.039, -0.35, 24.433], [3.582, 7.32, 22.2], [7.036, 1.089, 25.961], [7.098, 2.132, 22.071], [0.041, 8.783, 25.899], [1.789, 6.013, 24.144], [2.228, 6.29, 17.058], [8.725, 3.42, 21.756], [1.787, 0.764, 24.14], [10.319, 2.164, 21.699], [8.785, 2.236, 25.537], [1.841, 8.445, 21.845], [3.576, -0.636, 22.296], [7.137, 7.391, 21.921], [6.905, 0.687, 20.639], [3.527, 4.621, 22.293], [1.785, 2.235, 25.533], [7.044, 8.783, 25.909], [0.318, 8.506, 16.622], [3.485, 0.901, 18.447], [3.54, 6.343, 25.956], [4.357, 5.647, 11.805], [8.141, 2.355, 19.753], [5.276, 3.244, 21.839], [0.255, 0.472, 20.537], [3.583, 5.916, 20.731], [0.037, 1.088, 25.957], [3.538, 4.9, 24.431], [8.79, 6.014, 24.145], [3.56, 0.675, 20.638], [1.731, 3.207, 21.786], [8.788, 0.766, 24.144], [0.242, 5.862, 20.481], [1.922, 9.808, 20.405], [3.543, 8.786, 25.907], [0.042, 6.341, 25.96], [1.802, 1.802, 20.284], [8.739, 8.696, 21.824], [5.296, 8.734, 23.951], [5.289, 0.762, 24.147], [7.005, 4.671, 22.251], [8.792, 7.487, 25.534], [7.038, 4.899, 24.434], [0.076, 4.641, 22.256], [10.383, 7.422, 21.726], [3.538, -0.35, 24.43], [7.028, 3.532, 25.91], [1.795, 8.735, 23.946], [0.156, -0.623, 22.278], [5.285, 2.238, 25.535], [6.943, -0.614, 22.308], [8.446, 8.031, 19.739], [5.286, 8.509, 21.818], [8.779, 3.486, 23.952], [7.042, 6.34, 25.961], [1.785, 3.484, 23.95], [6.904, 5.932, 20.534], [0.03, 3.532, 25.907], [3.534, 3.535, 25.908], [5.289, -0.604, 20.352], [5.29, 4.641, 20.364], [8.263, 8.307, 16.931], [4.49, 6.052, 15.022], [4.99, 4.907, 13.472], [7.312, 0.262, 18.06], [7.634, 3.72, 14.854], [2.031, 8.046, 16.534], [5.122, 0.191, 16.388], [6.876, 4.49, 13.279], [4.587, 5.342, 17.486], [10.26, 9.807, 18.792], [0.368, 5.312, 13.966], [6.257, 2.718, 15.11], [8.774, -0.097, 20.716], [8.812, 5.016, 20.387], [0.466, 1.348, 14.898], [5.641, 2.547, 17.655], [10.356, 6.716, 18.577], [1.312, 4.107, 15.15], [3.605, 3.734, 14.23], [4.308, 10.04, 14.487], [7.628, 2.191, 17.892], [4.998, 1.735, 11.87], [5.198, 7.13, 20.27], [9.506, 8.277, 18.26], [3.302, 1.205, 15.225], [6.968, 5.431, 15.721], [3.068, 3.134, 16.926], [6.989, 9.754, 16.258], [6.208, 9.561, 14.408], [7.027, 6.027, 18.41], [2.95, 8.736, 15.105], [1.165, 6.628, 14.786], [8.799, 2.558, 14.053], [5.724, 8.03, 16.78], [1.973, 2.389, 14.172], [3.136, 4.889, 16.001], [2.74, 8.844, 17.841], [0.406, 6.232, 12.345], [6.014, 6.28, 16.982], [5.25, 1.893, 20.32], [4.176, 1.678, 17.072]]}, "run_times": ["melt and quench of 2 cells with the learned potential PET-MAD, 64 runs (186 atoms): 2,515 to 9,291 s each on 4 vCPUs (AMD EPYC, Intel Xeon).", "r²SCAN relaxation, 127 runs (186 atoms): 167 to 864 s each on 16 vCPUs (AMD EPYC, Intel Xeon).", "HSE06 single point, 4 runs (186 atoms): 613 to 890 s each on 16 vCPUs (AMD EPYC)."]}